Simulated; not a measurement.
{"molecule": "YCl2(OMe)", "what": "How dichloro(methoxo)yttrium ionises, takes up an electron and breaks into ions, in the gas", "formula": "CH3Cl2OY", "ligands": {"OMe": "methoxo"}, "about": "Each species is calculated as one molecule in vacuum, in its lowest form found. Molecules are chosen to fill series, and some have never been made.", "series": ["The ions of MCl2(OMe), in the gas", "The ions of YCl2X, in the gas", "The ions of YCl₃₋ₙ(OMe)ₙ, in the gas", "Ions by the loss of Cl from MCl2(OMe), in the gas", "Ions by the loss of Cl from YCl2X, in the gas", "Ions by the loss of OMe from MCl2(OMe), in the gas", "Ions by the loss of X from YCl2X, in the gas"], "method": {"program": "PySCF 2.15.1, with density fitting. Our own code converges most of its orbitals, by direct minimisation, moves the atoms, and does some of its sums in a faster order.", "structures": "Relaxed in ωB97X-D3(BJ) and def2-TZVP (def2-SVP on C and H past 12 atoms), with core potentials beyond Kr, and with diffuse s and p functions for an anion. Differences of its forces gave the harmonic vibrations. Hirshfeld's charges and spins rest on spherical, spin-restricted Hartree–Fock atoms in their ground configurations, with fractional fillings.", "search": "A neutral's shapes, conformers and spins were searched with the learned potential OrbMol-v2, and then with DFT. Each ion was relaxed in its likely spins, first in def2-SVP, from the neutral's structure, from forms that the potential proposed and, with up to 8 atoms, from stretched and bent ones. It's the lowest form that any start reached, even if its bonds changed. Other isomers weren't searched for, and may lie lower.", "energies": "Differences of single points on those structures, with all electrons and scalar relativity (X2C), in x2c-TZVPPall with diffuse s, p and d functions (on H, x2c-TZVPall with a diffuse s). Each electronic state is the lowest found in ωB97X-D3(BJ), and the other methods start from it. Open shells are unrestricted, and so is a singlet where that was found to lower it. The main method is ωB97M-V, whose VV10 term is added after convergence, and B2GP-PLYP is a double hybrid. Each species has the spin that is lowest in ωB97M-V, unless all three other functionals put another lower. PBE0, and r²SCAN more so, tend to spread a hole or an extra electron too widely, which makes such ions too stable. An anion counts only if it holds its electron, in ωB97M-V and at its own structure, since the energy of one that doesn't depends on the basis.", "CCSD(T)": "On BHandHLYP's determinant of the same state, in x2c-QZVPPall with diffuse s to f functions (on H, x2c-TZVPPall with diffuse s and p). The empty orbitals are cut to the natural ones with fillings over about 10⁻⁴, and MP2 adds the rest. The valence is correlated, with the outer core of groups 1 to 12 and the filled d shell of groups 13 and 14. It isn't extrapolated to a complete basis.", "shared_terms": "Every method's value includes the same spin–orbit shift, from two-component X2C with Boettger's screening, in a split-valence basis, with 30% exact and 70% non-collinear Slater exchange, whose spin part is scaled where a transition metal's spin would otherwise change. In tests that scaling itself lowered a state by up to 0.14 eV (2% of an ionisation energy), and which states had it isn't recorded. The shift can also miss much of a degenerate level's lowering, which matters most in small radicals of heavy metals. Adiabatic values and thresholds are for 0 K, with the same unscaled zero-point energies. Vertical ones have none. An affinity is positive where the anion lies below the neutral.", "neutrals_whose_search_was_refined_in_PBE0-D3(BJ)_in_dft": ["YCl2(OMe)", "YCl2", "OCH3"]}, "checks_against_measurements": ["On 24 measured vertical ionisation energies of transition metals' compounds (d⁰ and d¹⁰ halides and oxides, metallocenes and two carbonyls), ωB97M-V is off by a mean of 0.22 eV (2.3%), which passes the limit of 5% that was set beforehand, as do its trends. It had no case like this one, so this counts as unchecked.", "On 23 measured adiabatic ionisation energies of transition metals' compounds (small oxides, carbonyls, Cp compounds and three monofluorides), ωB97M-V is off by a mean of 0.22 eV (2.9%), which passes the limit of 5% that was set beforehand, as do its trends. It had no case like this one, so this counts as unchecked.", "On 36 measured adiabatic electron affinities of transition metals' compounds (mostly oxides and carbonyls, with only two halides), ωB97M-V is off by a mean of 0.20 eV (9.8%), which passes the limit of 12% that was set beforehand, as do its trends. It had no case like this one, so this counts as unchecked.", "On 14 measured vertical detachment energies (two thirds of them of metal halides' closed-shell anions), ωB97M-V is off by a mean of 0.13 eV (2.7%), but that is too few to judge. It gave no value for 1 more. Its mean signed error is -2.0%, and its largest is 0.22 eV. Its differences between related molecules are 17% off, and 5 of the 5 that are clearly not zero have the right sign. The other methods' mean errors are PBE0-D3(BJ) 11.1% on 14, r²SCAN-D4 15.0% on 14, B2GP-PLYP-D3(BJ) 5.4% on 14, CCSD(T) 1.2% on 14.", "On 16 measured thresholds of dissociative ionisation (of halomethanes, three hydrides and three carbonyls), ωB97M-V is off by a mean of 0.25 eV (2.1%), which passes the limit of 3% that was set beforehand, as do its trends. It had no case like this one, so this counts as unchecked.", "Vertical affinities and the other thresholds have no check of their own."], "check_of_the_search": "120 of these molecules, of up to 25 atoms, were drawn at random and calculated again from other starts, with twice the search. Of 63 main-group ones, 59 kept their ionisation energies and adiabatic affinity within 0.05 eV (about 0.5% of an ionisation energy), and in 1 a value changed by over 0.2 eV or only one search found the ion. Of 57 with a transition metal, 54 kept their ionisation energies and adiabatic affinity within 0.05 eV (about 0.5% of an ionisation energy), and in none a value changed by over 0.2 eV or only one search found the ion.", "check_in_a_second_code": "Psi4 1.11 repeated ωB97M-V's single points for 56 small molecules drawn at random, from its own first guess and with no search for the electronic state. Of 99 adiabatic ionisation energies and affinities, 88 agree within 0.02 eV (about 0.2% of an ionisation energy, or 1% of an affinity), and 9 differ by over 0.1 eV. In 8 of those Psi4's total energies are the higher, as they would be if it stopped in a higher state. The median difference is 0.3 meV. ", "ionisation": {"vertical_ionisation_energy": {"eV": {"ωB97M-V": 10.57, "PBE0-D3(BJ)": 10.13, "r²SCAN-D4": 9.78, "B2GP-PLYP-D3(BJ)": 10.68, "CCSD(T)": 10.74}, "agreement": "They agree on its sign, and span 0.96 eV (9% of ωB97M-V's).", "of_which_eV": {"spin–orbit": 0.0}}, "adiabatic_ionisation_energy": {"eV": {"ωB97M-V": 9.76, "PBE0-D3(BJ)": 9.58, "r²SCAN-D4": 9.46, "B2GP-PLYP-D3(BJ)": 9.87, "CCSD(T)": 9.94}, "agreement": "They agree on its sign, and span 0.48 eV (5% of ωB97M-V's).", "of_which_eV": {"zero-point": -0.09, "spin–orbit": 0.0}}, "the_ion's_relaxation_from_the_neutral's_structure_in_ωB97M-V_eV": -0.73, "the_orbital_that_is_emptied_in_ωB97M-V": {"percent_on": {"O 2p": 65, "Cl 3p": 13, "H 1s": 12, "C 2p": 6}, "rms_radius_Å": 1.9, "without_that_electron_it_is_a": "doublet"}}, "attachment": {"vertical_electron_affinity": {"eV": {"ωB97M-V": 0.83, "PBE0-D3(BJ)": 1.0, "r²SCAN-D4": 1.04, "B2GP-PLYP-D3(BJ)": 0.93, "CCSD(T)": 0.94}, "agreement": "They agree on its sign, and span 0.21 eV (25% of ωB97M-V's).", "of_which_eV": {"spin–orbit": 0.0}}, "adiabatic_electron_affinity": {"eV": {"ωB97M-V": 0.99, "PBE0-D3(BJ)": 1.12, "r²SCAN-D4": 1.15, "B2GP-PLYP-D3(BJ)": 1.08, "CCSD(T)": 1.12}, "agreement": "They agree on its sign, and span 0.16 eV (16% of ωB97M-V's).", "of_which_eV": {"zero-point": 0.02, "spin–orbit": 0.0}}, "anion's_vertical_detachment_energy": {"eV": {"ωB97M-V": 1.19, "PBE0-D3(BJ)": 1.32, "r²SCAN-D4": 1.31, "B2GP-PLYP-D3(BJ)": 1.27, "CCSD(T)": 1.33}, "agreement": "They agree on its sign, and span 0.14 eV (12% of ωB97M-V's).", "of_which_eV": {"spin–orbit": 0.0}}, "the_ion's_relaxation_from_the_neutral's_structure_in_ωB97M-V_eV": -0.14, "the_extra_electron's_orbital_in_the_relaxed_anion_in_ωB97M-V": {"percent_on": {"Y 5s": 46, "Y 4d": 26, "beyond the free atoms' filled and partly filled shells": 25}, "rms_radius_Å": 2.3, "without_that_electron_it_is_a": "singlet"}}, "breaking": {"a_threshold_is": "The least energy that an electron has to bring, for two parts at rest in their lowest forms. An ion can appear later than that, since no barrier or rate of breaking is calculated, and attachment happens only at the molecule's resonances, which aren't calculated either. A negative threshold means that the step gives out energy. To break a bond into neutrals or an ion pair, an electron usually has to excite the molecule first, which can take several eV more than the energy given. Only the breaks that are listed were calculated, and another, such as one within a ligand or the loss of H2 or HX, may need less.", "breaks": [{"parts": [{"species": "YCl(OMe)", "name": "chloro(methoxo)yttrium", "spins": {"YCl(OMe)": "doublet", "YCl(OMe)⁺": "singlet", "YCl(OMe)⁻": "singlet"}, "in_ωB97M-V_eV": {"adiabatic ionisation energy": 5.93, "adiabatic electron affinity": 1.12}}, {"species": "Cl", "name": "chlorine atom", "spins": {"Cl": "doublet", "Cl⁺": "triplet", "Cl⁻": "singlet"}, "in_ωB97M-V_eV": {"adiabatic ionisation energy": 12.99, "adiabatic electron affinity": 3.59}}], "thresholds": [{"bond dissociation energy at 0 K": "YCl2(OMe) → YCl(OMe) + Cl", "eV": {"ωB97M-V": 5.37, "PBE0-D3(BJ)": 5.21, "r²SCAN-D4": 5.3, "B2GP-PLYP-D3(BJ)": 5.24, "CCSD(T)": 5.29}, "agreement": "They agree on its sign, and span 0.16 eV (3% of ωB97M-V's).", "of_which_eV": {"zero-point": -0.03, "spin–orbit": -0.04}}, {"dissociative ionisation": "e⁻ + YCl2(OMe) → YCl(OMe)⁺ + Cl + 2 e⁻", "eV": {"ωB97M-V": 11.3, "PBE0-D3(BJ)": 11.19, "r²SCAN-D4": 11.22, "B2GP-PLYP-D3(BJ)": 11.24, "CCSD(T)": 11.32}, "agreement": "They agree on its sign, and span 0.13 eV (1% of ωB97M-V's).", "of_which_eV": {"zero-point": -0.01, "spin–orbit": -0.04}, "dissociation_energy_of_YCl2(OMe)⁺_into_these_in_ωB97M-V_eV": 1.54}, {"dissociative ionisation": "e⁻ + YCl2(OMe) → YCl(OMe) + Cl⁺ + 2 e⁻", "eV": {"ωB97M-V": 18.35, "PBE0-D3(BJ)": 18.19, "r²SCAN-D4": 18.32, "B2GP-PLYP-D3(BJ)": 18.13, "CCSD(T)": 18.2}, "agreement": "They agree on its sign, and span 0.22 eV (1% of ωB97M-V's).", "of_which_eV": {"zero-point": -0.03, "spin–orbit": -0.01}, "dissociation_energy_of_YCl2(OMe)⁺_into_these_in_ωB97M-V_eV": 8.59}, {"dissociative attachment": "e⁻ + YCl2(OMe) → YCl(OMe)⁻ + Cl", "eV": {"ωB97M-V": 4.24, "PBE0-D3(BJ)": 4.22, "r²SCAN-D4": 4.41, "B2GP-PLYP-D3(BJ)": 4.16, "CCSD(T)": 4.03}, "agreement": "They agree on its sign, and span 0.38 eV (9% of ωB97M-V's).", "of_which_eV": {"zero-point": -0.05, "spin–orbit": -0.04}, "dissociation_energy_of_YCl2(OMe)⁻_into_these_in_ωB97M-V_eV": 5.23}, {"dissociative attachment": "e⁻ + YCl2(OMe) → YCl(OMe) + Cl⁻", "eV": {"ωB97M-V": 1.78, "PBE0-D3(BJ)": 1.69, "r²SCAN-D4": 1.72, "B2GP-PLYP-D3(BJ)": 1.73, "CCSD(T)": 1.77}, "agreement": "They agree on its sign, and span 0.09 eV (5% of ωB97M-V's).", "of_which_eV": {"zero-point": -0.03, "spin–orbit": 0.0}, "dissociation_energy_of_YCl2(OMe)⁻_into_these_in_ωB97M-V_eV": 2.77}, {"ion pair": "e⁻ + YCl2(OMe) → YCl(OMe)⁺ + Cl⁻ + e⁻", "eV": {"ωB97M-V": 7.71, "PBE0-D3(BJ)": 7.67, "r²SCAN-D4": 7.65, "B2GP-PLYP-D3(BJ)": 7.73, "CCSD(T)": 7.79}, "agreement": "They agree on its sign, and span 0.14 eV (2% of ωB97M-V's).", "of_which_eV": {"zero-point": -0.01, "spin–orbit": 0.0}}]}, {"parts": [{"species": "YCl2", "name": "yttrium dichloride", "spins": {"YCl2": "doublet", "YCl2⁺": "singlet", "YCl2⁻": "singlet"}, "in_ωB97M-V_eV": {"adiabatic ionisation energy": 6.56, "adiabatic electron affinity": 1.59}}, {"species": "OCH3", "name": "methoxy radical", "spins": {"OCH3": "doublet", "OCH3⁺": "singlet", "OCH3⁻": "singlet"}, "in_ωB97M-V_eV": {"adiabatic ionisation energy, to OCH3⁺ (rearranged)": 7.17, "adiabatic electron affinity": 1.46}, "notes": ["OCH3⁺ has 1 stretched or broken C–H bond (1.89 Å) and 1 new O–H contact at a bonding distance (0.98 Å).", "In the search's def2-SVP, the lowest form with the neutral's bonds is a triplet 3.5 eV higher, which may not be a minimum."]}], "thresholds": [{"bond dissociation energy at 0 K": "YCl2(OMe) → YCl2 + OCH3", "eV": {"ωB97M-V": 5.06, "PBE0-D3(BJ)": 4.85, "r²SCAN-D4": 4.86, "B2GP-PLYP-D3(BJ)": 5.05, "CCSD(T)": 5.16}, "agreement": "They agree on its sign, and span 0.31 eV (6% of ωB97M-V's).", "of_which_eV": {"zero-point": -0.13, "spin–orbit": 0.0}}, {"dissociative ionisation": "e⁻ + YCl2(OMe) → YCl2⁺ + OCH3 + 2 e⁻", "eV": {"ωB97M-V": 11.62, "PBE0-D3(BJ)": 11.42, "r²SCAN-D4": 11.38, "B2GP-PLYP-D3(BJ)": 11.67, "CCSD(T)": 11.8}, "agreement": "They agree on its sign, and span 0.42 eV (4% of ωB97M-V's).", "of_which_eV": {"zero-point": -0.12, "spin–orbit": 0.0}, "dissociation_energy_of_YCl2(OMe)⁺_into_these_in_ωB97M-V_eV": 1.86}, {"dissociative ionisation": "e⁻ + YCl2(OMe) → YCl2 + OCH3⁺ (rearranged) + 2 e⁻", "eV": {"ωB97M-V": 12.23, "PBE0-D3(BJ)": 12.21, "r²SCAN-D4": 12.3, "B2GP-PLYP-D3(BJ)": 12.22, "CCSD(T)": 12.3}, "agreement": "They agree on its sign, and span 0.09 eV (1% of ωB97M-V's).", "of_which_eV": {"zero-point": -0.02, "spin–orbit": 0.0}, "dissociation_energy_of_YCl2(OMe)⁺_into_these_in_ωB97M-V_eV": 2.47}, {"dissociative attachment": "e⁻ + YCl2(OMe) → YCl2⁻ + OCH3", "eV": {"ωB97M-V": 3.47, "PBE0-D3(BJ)": 3.49, "r²SCAN-D4": 3.67, "B2GP-PLYP-D3(BJ)": 3.52, "CCSD(T)": 3.52}, "agreement": "They agree on its sign, and span 0.20 eV (6% of ωB97M-V's).", "of_which_eV": {"zero-point": -0.14, "spin–orbit": 0.0}, "dissociation_energy_of_YCl2(OMe)⁻_into_these_in_ωB97M-V_eV": 4.45}, {"dissociative attachment": "e⁻ + YCl2(OMe) → YCl2 + OCH3⁻", "eV": {"ωB97M-V": 3.59, "PBE0-D3(BJ)": 3.47, "r²SCAN-D4": 3.48, "B2GP-PLYP-D3(BJ)": 3.55, "CCSD(T)": 3.62}, "agreement": "They agree on its sign, and span 0.15 eV (4% of ωB97M-V's).", "of_which_eV": {"zero-point": -0.16, "spin–orbit": 0.0}, "dissociation_energy_of_YCl2(OMe)⁻_into_these_in_ωB97M-V_eV": 4.58}, {"ion pair": "e⁻ + YCl2(OMe) → YCl2⁺ + OCH3⁻ + e⁻", "eV": {"ωB97M-V": 10.15, "PBE0-D3(BJ)": 10.04, "r²SCAN-D4": 10.0, "B2GP-PLYP-D3(BJ)": 10.17, "CCSD(T)": 10.26}, "agreement": "They agree on its sign, and span 0.26 eV (3% of ωB97M-V's).", "of_which_eV": {"zero-point": -0.15, "spin–orbit": 0.0}}]}], "notes": ["In ωB97M-V the lowest dissociative ionisation here is e⁻ + YCl2(OMe) → YCl(OMe)⁺ + Cl + 2 e⁻, at 11.30 eV. It's the lowest in the other methods too.", "In ωB97M-V the lowest dissociative attachment here is e⁻ + YCl2(OMe) → YCl(OMe) + Cl⁻, at 1.78 eV. It's the lowest in the other methods too."]}, "structures": [{"species": "YCl2(OMe)", "spin": "singlet", "in_ωB97X-D3(BJ)": {"parts": [{"part": "Y", "count": 1, "Hirshfeld_charge_e": 0.92}, {"part": "Cl", "count": 2, "distances_Å": {"Y–Cl": 2.465}, "Hirshfeld_charge_e": -0.33}, {"part": "OMe", "count": 1, "distances_Å": {"Y–O": 1.98}, "Hirshfeld_charge_e": -0.27}], "angles_degrees": {"Cl–Y–Cl": [123], "Cl–Y–O": [118]}, "zero_point_energy_eV": 1.18, "harmonic_wavenumbers_cm⁻¹": "10 36 55 77 159 166 334 384 495 1188 1190 1204 1490 1506 1507 3029 3099 3099", "atoms_Å": "Y 0.000 0.000 0.000; Cl -1.083 1.758 1.347; Cl 2.394 -0.563 0.173; C -1.891 -1.706 -2.225; O -1.109 -1.002 -1.300; H -2.462 -2.493 -1.721; H -2.598 -1.033 -2.721; H -1.258 -2.173 -2.987"}}, {"species": "YCl2(OMe)⁺", "spin": "doublet", "⟨S²⟩_in_ωB97M-V": 0.75, "starts_relaxed": {"by the learned potential": 22, "by DFT": 8}, "in_ωB97X-D3(BJ)": {"parts": [{"part": "Y", "count": 1, "Hirshfeld_charge_e": 1.07, "Hirshfeld_spin": 0.01}, {"part": "Cl", "count": 2, "distances_Å": {"Y–Cl": 2.371}, "Hirshfeld_charge_e": -0.2, "Hirshfeld_spin": 0.01}, {"part": "OMe", "count": 1, "distances_Å": {"Y–O": 2.266}, "Hirshfeld_charge_e": 0.33, "Hirshfeld_spin": 0.96}], "angles_degrees": {"Cl–Y–Cl": [117], "Cl–Y–O": [98, 100]}, "zero_point_energy_eV": 1.092, "harmonic_wavenumbers_cm⁻¹": "30 44 82 93 122 132 308 405 428 829 936 1095 1301 1322 1506 2804 3051 3120", "atoms_Å": "Y 0.000 0.000 0.000; Cl -0.893 2.175 -0.307; Cl 2.054 -0.466 -1.086; C -1.841 -1.226 -2.651; O -1.425 -1.121 -1.360; H -2.303 -2.200 -2.847; H -2.678 -0.481 -2.719; H -1.083 -0.906 -3.373"}}, {"species": "YCl2(OMe)⁻", "spin": "doublet", "⟨S²⟩_in_ωB97M-V": 0.75, "starts_relaxed": {"by the learned potential": 22, "by DFT": 7}, "in_ωB97X-D3(BJ)": {"parts": [{"part": "Y", "count": 1, "Hirshfeld_charge_e": 0.2, "Hirshfeld_spin": 0.94}, {"part": "Cl", "count": 2, "distances_Å": {"Y–Cl": 2.53}, "Hirshfeld_charge_e": -0.41, "Hirshfeld_spin": 0.02}, {"part": "OMe", "count": 1, "distances_Å": {"Y–O": 2.022}, "Hirshfeld_charge_e": -0.38, "Hirshfeld_spin": 0.02}], "angles_degrees": {"Cl–Y–Cl": [113], "Cl–Y–O": [111]}, "zero_point_energy_eV": 1.16, "harmonic_wavenumbers_cm⁻¹": "51 62 73 78 146 153 296 317 441 1189 1189 1221 1482 1502 1503 2972 3017 3020", "atoms_Å": "Y 0.000 0.000 0.000; Cl -2.464 -0.030 -0.576; Cl 1.478 0.289 -2.033; C 0.600 2.500 2.224; O 0.393 1.429 1.376; H -0.352 2.950 2.547; H 1.190 3.292 1.737; H 1.144 2.195 3.131"}}], "run_times": ["ωB97X-D3(BJ) relaxations of a neutral species, with its vibrations, and its single points in four functionals and with spin–orbit coupling, and its ions at that structure, its Hartree–Fock orbitals and its dipole in small fields, in PySCF (8 atoms): 324 s on 8 vCPUs (Intel Xeon).", "CCSD(T) in a quadruple-zeta basis, in PySCF, 6 runs (8 atoms): 258 to 1,722 s each on 16 vCPUs (AMD EPYC, Intel Xeon).", "search over the ions' shapes, conformers and spins, with the learned potential OrbMol-v2, 4 runs (3 to 8 atoms): 22 to 39 s each on 4 vCPUs (AMD EPYC).", "ωB97X-D3(BJ) relaxations of a cation, with its vibrations, and its single points in four functionals and with spin–orbit coupling, in PySCF (8 atoms): 1,074 s on 8 vCPUs (AMD EPYC).", "ωB97X-D3(BJ) relaxations of an anion, with its vibrations, and its single points in four functionals and with spin–orbit coupling, in PySCF (8 atoms): 695 s on 8 vCPUs (AMD EPYC).", "search over shapes, conformers and spins, with the learned potential OrbMol-v2 (7 atoms): 22 s on 4 vCPUs (AMD EPYC).", "ωB97X-D3(BJ) relaxations of a neutral species, with its vibrations, and its single points in four functionals and with spin–orbit coupling, and its ions at that structure, its Hartree–Fock orbitals and its dipole in small fields, in PySCF, 4 runs (1 to 7 atoms): 20 to 906 s each on 4 vCPUs (AMD EPYC).", "CCSD(T) in a quadruple-zeta basis, in PySCF, 9 runs (3 to 7 atoms): 49 to 686 s each on 8 vCPUs (AMD EPYC).", "ωB97X-D3(BJ) relaxations of a cation, with its vibrations, and its single points in four functionals and with spin–orbit coupling, in PySCF, 4 runs (1 to 7 atoms): 14 to 311 s each on 4 vCPUs (AMD EPYC).", "ωB97X-D3(BJ) relaxations of an anion, with its vibrations, and its single points in four functionals and with spin–orbit coupling, in PySCF, 4 runs (1 to 7 atoms): 13 to 681 s each on 4 vCPUs (AMD EPYC).", "CCSD(T) in a quadruple-zeta basis, in PySCF, 6 runs (1 to 5 atoms): 6 to 30 s each on 4 vCPUs (AMD EPYC)."]}